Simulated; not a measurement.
{"series": "Ions by the loss of OH2 from GaClₙ(OH2), in the gas", "what_changes": "the number of Cl ligands, n", "about": "These values are gathered from the members' own records, and the series may have further members that aren't given here. A pair of members is compared in the methods that have both. The methods disagree on it if two put it in opposite orders, each by more than any stated margin, and it's otherwise too close to tell if one is within that margin. Signs are counted likewise. A percentage is null where the mean size is within the margin. Agreement between methods doesn't show that they're right.", "quantities": [{"quantity": "the threshold at 0 K of dissociative ionisation, in eV", "methods_and_checks": ["A threshold is the least energy that an electron has to bring for the parts at rest, with no barrier or resonance calculated, and a negative one means that the step gives out energy. Single points in PySCF, in a triple-zeta basis with diffuse functions (quadruple zeta for CCSD(T)), on ωB97X-D3(BJ) structures, with a shared spin–orbit shift and, unless the value is vertical, zero-point energy. A member may never have been made. Each ion has the lowest form that any start reached. Other isomers weren't searched for, and may lie lower. The check that follows covers only the members that are marked as within it. On 16 measured thresholds of dissociative ionisation (of halomethanes, three hydrides and three carbonyls), ωB97M-V is off by a mean of 0.25 eV (2.1%), which passes the limit of 3% that was set beforehand, as do its trends."], "members": [{"member": "e⁻ + Ga(OH2) → Ga⁺ + H2O + 2 e⁻", "ωB97M-V": 6.09, "PBE0-D3(BJ)": 6.25, "r²SCAN-D4": 6.4, "B2GP-PLYP-D3(BJ)": 6.14, "CCSD(T)": 6.13}, {"member": "e⁻ + GaCl(OH2) → GaCl⁺ + H2O + 2 e⁻", "ωB97M-V": 10.22, "PBE0-D3(BJ)": 10.12, "r²SCAN-D4": 10.15, "B2GP-PLYP-D3(BJ)": 10.13, "CCSD(T)": 10.2}, {"member": "e⁻ + GaCl2(OH2) → GaCl2⁺ + H2O + 2 e⁻", "ωB97M-V": 8.72, "PBE0-D3(BJ)": 8.75, "r²SCAN-D4": 8.9, "B2GP-PLYP-D3(BJ)": 8.68, "CCSD(T)": 8.7}], "agreement": {"margin": 0.05, "all methods": {"on_each_member's_sign": {"agree": 3, "disagree": 0}, "on_each_pair's_order": {"agree": 3, "disagree": 0}}, "PBE0-D3(BJ) against ωB97M-V": {"on_each_member's_sign": {"agree": 3, "disagree": 0}, "on_each_pair's_order": {"agree": 3, "disagree": 0}, "mean_difference": 0.03, "mean_absolute_difference_as_percent_of_the_mean_size": 1.2, "mean_absolute_difference_in_changes_between_members_as_percent_of_their_mean_size": 6.3}, "r²SCAN-D4 against ωB97M-V": {"on_each_member's_sign": {"agree": 3, "disagree": 0}, "on_each_pair's_order": {"agree": 3, "disagree": 0}, "mean_difference": 0.14, "mean_absolute_difference_as_percent_of_the_mean_size": 2.2, "mean_absolute_difference_in_changes_between_members_as_percent_of_their_mean_size": 9.2}, "B2GP-PLYP-D3(BJ) against ωB97M-V": {"on_each_member's_sign": {"agree": 3, "disagree": 0}, "on_each_pair's_order": {"agree": 3, "disagree": 0}, "mean_difference": -0.0267, "mean_absolute_difference_as_percent_of_the_mean_size": 0.7, "mean_absolute_difference_in_changes_between_members_as_percent_of_their_mean_size": 3.4}, "CCSD(T) against ωB97M-V": {"on_each_member's_sign": {"agree": 3, "disagree": 0}, "on_each_pair's_order": {"agree": 3, "disagree": 0}, "mean_difference": 0.0, "mean_absolute_difference_as_percent_of_the_mean_size": 0.3, "mean_absolute_difference_in_changes_between_members_as_percent_of_their_mean_size": 1.5}}}, {"quantity": "the threshold at 0 K of dissociative attachment, with the electron on what remains, in eV", "methods_and_checks": ["A threshold is the least energy that an electron has to bring for the parts at rest, with no barrier or resonance calculated, and a negative one means that the step gives out energy. Single points in PySCF, in a triple-zeta basis with diffuse functions (quadruple zeta for CCSD(T)), on ωB97X-D3(BJ) structures, with a shared spin–orbit shift and, unless the value is vertical, zero-point energy. A member may never have been made. Each ion has the lowest form that any start reached. Other isomers weren't searched for, and may lie lower. Thresholds of attachment aren't checked against measurements."], "members": [{"member": "e⁻ + Ga(OH2) → Ga⁻ + H2O", "note": "One determinant may give only part of the spin–orbit lowering of the free Ga⁻, so thresholds that produce it may be too high.", "ωB97M-V": 0.0, "PBE0-D3(BJ)": -0.12, "r²SCAN-D4": -0.18, "B2GP-PLYP-D3(BJ)": 0.02, "CCSD(T)": -0.1}, {"member": "e⁻ + GaCl(OH2) → GaCl⁻ + H2O", "ωB97M-V": 0.14, "PBE0-D3(BJ)": 0.03, "r²SCAN-D4": 0.0, "B2GP-PLYP-D3(BJ)": 0.12, "CCSD(T)": 0.08}, {"member": "e⁻ + GaCl2(OH2) → GaCl2⁻ + H2O", "ωB97M-V": -2.52, "PBE0-D3(BJ)": -2.4, "r²SCAN-D4": -2.31, "B2GP-PLYP-D3(BJ)": -2.46, "CCSD(T)": -2.52}], "agreement": {"margin": 0.05, "all methods": {"on_each_member's_sign": {"agree": 1, "disagree": 0, "too_close_to_tell": 2}, "on_each_pair's_order": {"agree": 3, "disagree": 0}}, "PBE0-D3(BJ) against ωB97M-V": {"on_each_member's_sign": {"agree": 1, "disagree": 0, "too_close_to_tell": 2}, "on_each_pair's_order": {"agree": 3, "disagree": 0}, "mean_difference": -0.0367, "mean_absolute_difference_as_percent_of_the_mean_size": 13.2, "mean_absolute_difference_in_changes_between_members_as_percent_of_their_mean_size": 9.0}, "r²SCAN-D4 against ωB97M-V": {"on_each_member's_sign": {"agree": 1, "disagree": 0, "too_close_to_tell": 2}, "on_each_pair's_order": {"agree": 3, "disagree": 0}, "mean_difference": -0.0367, "mean_absolute_difference_as_percent_of_the_mean_size": 19.9, "mean_absolute_difference_in_changes_between_members_as_percent_of_their_mean_size": 14.7}, "B2GP-PLYP-D3(BJ) against ωB97M-V": {"on_each_member's_sign": {"agree": 2, "disagree": 0, "too_close_to_tell": 1}, "on_each_pair's_order": {"agree": 3, "disagree": 0}, "mean_difference": 0.02, "mean_absolute_difference_as_percent_of_the_mean_size": 3.8, "mean_absolute_difference_in_changes_between_members_as_percent_of_their_mean_size": 3.0}, "CCSD(T) against ωB97M-V": {"on_each_member's_sign": {"agree": 2, "disagree": 0, "too_close_to_tell": 1}, "on_each_pair's_order": {"agree": 3, "disagree": 0}, "mean_difference": -0.0533, "mean_absolute_difference_as_percent_of_the_mean_size": 6.0, "mean_absolute_difference_in_changes_between_members_as_percent_of_their_mean_size": 3.8}}}]}